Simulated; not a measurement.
{"formula": "LaMg2Ni", "space_group": "Cmcm", "property": "plasma frequency and Fermi velocity", "method": {"name": "r²SCAN", "program": "The DFT code and BoltzTraP2 26.3.1", "known_error": "In our tests on 28 metals, its plasma frequencies missed the measured ones by 13% in the median and were mostly too high, most of all in the magnets Fe and FeSn, at 1.7 and 2.6 times the measured."}, "notes": ["BoltzTraP2 interpolated the bands from 1328 irreducible k-points. The sums over the Fermi surface are at 300 K, without spin–orbit coupling. The plasma frequency is Drude's, unscreened. All electrons are taken to have one mean free path λ, which isn't calculated. Correlations that make electrons heavier are left out."], "structure": {"cell": {"a": 4.306, "b": 10.081, "c": 8.225}, "sites": [["La", "4c", 0, 0.0549, 0.25], ["Mg", "8f", 0, 0.3424, 0.0547], ["Ni", "4c", 0, 0.7816, 0.25]], "relaxed_in": "r²SCAN", "starting_structure": "a measured one from the Crystallography Open Database"}, "values": {"plasma_frequency_eV": 3.15, "rms_fermi_velocity_1e5_m_per_s": 3.64, "resistivity_times_mean_free_path_1e-16_ohm_m2": 20.0, "lowest_plasma_frequency_eV": 2.22, "highest_plasma_frequency_eV": 4.01, "resistivity_times_mean_free_path_along_best_axis_1e-16_ohm_m2": 13.2, "resistivity_times_mean_free_path_along_worst_axis_1e-16_ohm_m2": 35.4}, "ground_state": {"method": "r²SCAN", "program": "dft", "energy_above_hull_meV_per_atom": 0, "magnetic_order": "none"}, "notes_on_the_results": {"notes": ["The plasma frequency is 4.01 eV along a, 2.97 along c and 2.22 along b, with a root mean square of 3.15.", "The resistivity times λ is 13.2 × 10⁻¹⁶ Ω m² along a, 21.5 along c and 35.4 along b, with a harmonic mean of 20.0."]}, "run_times": {"this_property": ["r²SCAN single point with band energies (8 atoms, 240 k-points, bands at 90 k-points): 11 s on 4 vCPUs (AMD EPYC).", "r²SCAN single point with band energies, 6 runs (8 atoms, 240 k-points): from 6 s (bands at 200 k-points) to 49 s (bands at 1,328 k-points) on 16 vCPUs, summing to 1.8 min.", "BoltzTraP2, band interpolation and Boltzmann transport, 4 runs (8 atoms): from 4 s (5 bands, 90 irreducible k-points) to 11 s (6 bands, 1,328 irreducible k-points) on 4 vCPUs (AMD EPYC), summing to 24 s.", "Together these used 31 vCPU-minutes."]}}